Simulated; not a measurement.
{"formula": "Li2TlInCl6", "space_group": "R-3", "property": "relaxed structure and formation energy", "method": {"name": "r²SCAN+rVV10", "program": "our DFT code"}, "notes": ["A learned potential took the relaxation's first steps, and DFT finished it. No distortion of lower symmetry was looked for, except any that an order of spins or orbitals brings, so the crystal may be unstable against one.", "The values with spin–orbit coupling rest on a further run, with no atom moved. All the others leave it out. In our tests on six compounds, our DFT code and VASP differed by 0.01 eV per atom on average in the coupling's effect on the formation energy.", "The hull is built from a list of measured and predicted phases of these elements, in the same method. Most of those were relaxed by a learned potential and then loosely by DFT, which in a few left the potential's cell as it was.", "Without spin–orbit coupling, which lowers free atoms of Tl, Pb, Bi and Po, the cohesive energy is too high.", "The formation energy is relative to bcc Li, hcp Tl, fcc In and Cl₂ molecules.", "Our list of phases has no other structure of this formula, so none was compared.", "Without spin–orbit coupling, the gap in r²SCAN+rVV10 of a halide of Tl or Pb is typically about 10% too narrow."], "structure": {"cell": {"a": 6.372, "c": 22.523}, "sites": [["Li", "6c", 0, 0, 0.1702], ["Tl", "3a", 0, 0, 0], ["In", "3b", 0, 0, 0.5], ["Cl", "18f", -0.0029, 0.327, 0.5626]], "relaxed_in": "r²SCAN+rVV10", "before_relaxation": {"source": "a calculated one from the Alexandria database", "space_group": "R-3", "cell": {"a": 6.504, "c": 22.947}, "sites": [["Li", "6c", 0, 0, 0.1715], ["Tl", "3a", 0, 0, 0], ["In", "3b", 0, 0, 0.5], ["Cl", "18f", 0.0002, 0.3271, 0.5616]]}}, "values": {"formation_energy_eV_per_atom": -1.673, "energy_above_hull_meV_per_atom": 20, "cohesive_energy_eV_per_atom": 3.28, "band_gap_eV": 3.92, "gap_is_direct": false, "least_direct_gap_eV": 3.99, "density_g_per_cm3": 3.43, "volume_Å3_per_atom": 26.4, "magnetic_order": "none", "formation_energy_with_spin_orbit_eV_per_atom": -1.653, "band_gap_with_spin_orbit_eV": 3.84, "least_direct_gap_with_spin_orbit_eV": 3.91, "dimensions_of_bonding": 3, "is_polar": false, "nearest_neighbours_Å": {"Li–Cl": 2.51, "In–Cl": 2.52, "Tl–Cl": 3.18}, "neighbours": {"Li": "6 Cl (3 at 2.51 and 3 at 2.62 Å) [LiCl₆ octahedron, angles 86 to 94°]", "Tl": "6 Cl at 3.18 Å", "In": "6 Cl at 2.52 Å [InCl₆ octahedron]", "Cl": "2 Li at 2.51 and 2.62 Å, 1 In at 2.52 Å and 1 Tl at 3.18 Å"}, "shortest_distances_of_other_pairs_Å": {"Li–In": 3.68, "Li–Li": 3.68, "Li–Tl": 3.83}, "lowest_mixture_of_other_formulas": [{"formula": "LiTl2InCl6", "space_group": "P2_1/c", "share_of_atoms": 0.5, "formation_energy_eV_per_atom": -1.525, "structure_is_from": "Alexandria"}, {"formula": "LiCl", "space_group": "Fm-3m", "share_of_atoms": 0.3, "formation_energy_eV_per_atom": -2.126, "structure_is_from": "the Materials Project"}, {"formula": "InCl3", "space_group": "C2/m", "share_of_atoms": 0.2, "formation_energy_eV_per_atom": -1.461, "structure_is_by_analogy": true}], "energy_above_that_mixture_meV_per_atom": 20}, "notes_on_the_results": {"notes": ["Through its 6 Cl, Li shares a face with 1 Tl, edges with 3 Li and 3 In, and corners with 3 Tl. Through its 6 Cl, Tl shares faces with 2 Li, and corners with 6 Li and 6 In. Through its 6 Cl, In shares edges with 6 Li, and corners with 6 Tl.", "The relaxed crystal is itself among the listed phases, one from Alexandria.", "No moments survive from a start with parallel spins.", "The band gap is indirect, from the zone-boundary point k = (0, 0.5, 1) to the zone-boundary point k = (0, 0, 1.5). The least direct gap lies at the zone-boundary point k = (0, 0, 1.5). Here k is in the reciprocal axes of the conventional cell."], "on_the_method": {"known_error": "On compounds with a large volume per atom in our tests, it missed measured formation enthalpies by 0.06 eV per atom and volumes by 1.7% on average. Its competing phases and elements may have used any of our builds. Put on one zero, their energies agreed within 0.13 meV per atom in nine of ten, but about one magnetic run in fifty ended in another state."}}, "run_times": {"relaxation_and_ground_state": ["The learned potential PET-MAD, first guess at the structure, which DFT may not use (10 atoms): 21 s on 4 vCPUs (Intel Xeon).", "Our DFT code, r²SCAN+rVV10 single point, 2 runs (10 atoms): 4 s (25 k-points) and 9 s (36 k-points, spin-polarised) on 4 vCPUs.", "Our DFT code, r²SCAN+rVV10 relaxation (10 atoms, 36 k-points, 6 steps): 16 s on 4 vCPUs (AMD EPYC).", "Our DFT code, r²SCAN+rVV10 relaxation (10 atoms, 196 k-points, 2 steps): 9 s on 16 vCPUs (AMD EPYC).", "Our DFT code, r²SCAN+rVV10 single point with band energies (10 atoms, 36 k-points, bands at 64 k-points): 6 s on 16 vCPUs (AMD EPYC).", "Our DFT code, r²SCAN+rVV10 single point with band energies (10 atoms, 36 k-points, bands at 33 k-points): 10 s on 4 vCPUs (Intel Xeon).", "Our DFT code, r²SCAN+rVV10+SOC single point with band energies (10 atoms, 25 k-points, bands at 9 k-points): 6 s on 16 vCPUs (AMD EPYC).", "Together these used 9.6 vCPU-minutes."]}}